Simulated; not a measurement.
{"material": "Y₂In on ZnO(0001)", "family": "contacts to zinc oxide and gallium oxide", "design": {"semiconductor": "ZnO", "face": "(0001)", "contact": "Y2In"}, "name": "Y₂In on ZnO(0001)", "semiconductor": "ZnO", "semiconductor_face": "(0001)", "contact": "Y2In", "contact_structure": "relaxed from COD 1539401", "contact_space_group": "P6_3/mmc", "spin": "none, so any magnetic order is left out", "terminating_element": null, "segregated_element": null, "method": "Periodic cells of alternating semiconductor and contact, each with two interfaces and its own orientation of the contact, which takes the strain. The learned potential PET-MAD chose each cell's endings and arrangement. Our DFT code then relaxed all but the semiconductor's middle in r²SCAN (PAW, 480 eV). A barrier joins r²SCAN's Fermi level to the bulk's HSE06 band edges through the electrostatic potential in that middle, with spin–orbit coupling in the valence edge. It is the named face's, and the interface energy is the mean of that face's and the opposite one's. The interface energy is against the bulk semiconductor and the strained contact, whose strain energy is the learned potential's, at the chemical potentials given, which are in the middle of any range that is left free, and against the pure element for any added atoms. That with no reservoir has each cell at the potentials that favour it least, of those that the two crystals allow. A relaxation has settled once its forces are under 0.12 eV/Å and the next step promises under 0.03 eV, or once they are under 0.35 eV/Å and two steps have gained under 0.03 eV.", "check_against_measurements": {"summary": "This method failed its comparison with measurements on such contacts. Against published electron barriers of 28 contacts on ZnO and β-Ga₂O₃, it was 0.57 eV off (root mean square), and 0.28 eV too low on average. The difference between two contacts was 0.75 eV off, which is worse than the 0.25 eV of predicting none, as it makes barriers vary with the metal far more than measured ones do. Compounds and interface energies are unchecked. That comparison came before the search was made to favour stoichiometric faces, and a rerun of most of its cases was still worse than predicting none. The calculated gaps of ZnO and β-Ga₂O₃ are only 2.50 and 4.19 eV, against a measured 3.35 (as quoted in Allen's thesis, University of Canterbury, 2008) and 4.88 (as quoted by Mock et al., Physical Review B 96, 245205, 2017), so hole barriers are probably too low. So these values are this method's, and aren't known to be a real contact's.", "properties": {}}, "notes": ["on this polar face the barrier is rough, as the potential's slope in the semiconductor's middle is followed in a straight line to the face", "every interface is clean and at 0 K; the search lets the outer 3 to 4 Å of each crystal mix, which for a reactive metal can take up most or all of the contact, as that may be only 11 Å thick", "the search is short and can miss the lowest arrangement, and the barriers have no image lowering or band bending", "the k-mesh is shifted to leave out the zone's centre, so states at a band's very edge aren't sampled; a negative barrier means that the Fermi level lies in the band, and its size is rough", "VASP supplied the band edges' small steps from the k-mesh to the true extrema, and the spin–orbit shift", "in choosing the cells, any more or less O than a stoichiometric face has was priced at whichever end of the semiconductor's range of chemical potentials favours it least", "the search could add or remove outer atoms, so the element that meets the contact needn't be the one that usually ends this face"], "caution": "Some of these results are doubtful; see the notes after them.", "electron_barrier_eV": -0.11, "hole_barrier_eV": 2.61, "hse06_band_gap_eV": 2.5, "interface_energy_J_per_m2": -7.22, "interface_energy_with_no_reservoir_J_per_m2": -5.19, "values_are": "means over the cells", "cells_without_a_result": 0, "barrier_standard_error_eV": 0.27, "barrier_standard_error_is": "from the 0.27 eV by which such a contact's cells usually scatter", "chemical_potentials_against_the_elements_eV": {"Zn": -1.64, "O": -1.64, "Y": -0.38, "In": -0.76}, "cells": [{"contact_face": "(10-10)", "contact_strains_percent": [4.0, -4.4], "area_angstrom2": 36.3, "formula": "In6O36Y19Zn32", "electron_barrier_eV": -0.11, "hole_barrier_eV": 2.61, "interface_energy_J_per_m2": -7.22, "rough_electron_barrier_at_the_opposite_face_eV": -0.05, "depth_of_the_deepest_atom_whose_bonding_differs_from_the_bulks_angstrom": 5.3, "k_mesh": [6, 4, 1], "largest_force_eV_per_angstrom": 0.097, "relaxation_settled": true, "thickest_mixed_layer_angstrom": 3.8, "contact_atoms": 25, "contact_atoms_over_3.6_angstrom_from_the_semiconductors": 11, "structure_from_the_learned_potential": {"lattice_angstrom": [[0.0, 5.61, 0.0], [-6.478, 0.0, 0.0], [0.4, -3.099, 41.142]], "species": ["In", "Y", "Y", "Y", "O", "O", "O", "O", "Y", "Y", "Y", "Zn", "Zn", "Zn", "Zn", "O", "O", "O", "O", "Zn", "Zn", "Zn", "Zn", "O", "O", "O", "O", "Zn", "Zn", "Zn", "Zn", "O", "O", "O", "O", "Zn", "Zn", "Zn", "Zn", "O", "O", "O", "O", "Zn", "Zn", "Zn", "Zn", "O", "O", "O", "O", "Zn", "Zn", "Zn", "Zn", "O", "O", "O", "O", "Zn", "Zn", "Zn", "Zn", "Zn", "Zn", "Zn", "Zn", "Y", "O", "O", "O", "Y", "O", "Y", "Y", "O", "O", "O", "Y", "O", "Y", "In", "In", "Y", "Y", "Y", "In", "In", "Y", "Y", "Y", "Y", "In"], "cartesian_positions_angstrom": [[-4.797, 2.288, -15.854], [-1.637, 2.285, -15.68], [-6.392, 5.087, -14.142], [-3.245, 5.086, -14.081], [-1.577, 3.595, -13.709], [-1.577, 0.948, -13.689], [-4.848, 0.754, -12.896], [-4.844, 3.823, -12.821], [-6.448, 2.279, -12.581], [-3.234, 2.28, -12.588], [-4.851, 4.946, -10.652], [-1.619, 0.513, -10.721], [-1.617, 3.752, -10.296], [-3.534, 2.065, -9.861], [-6.191, 2.056, -9.851], [-4.857, 4.722, -8.398], [-1.62, 4.625, -8.294], [-3.251, 1.896, -7.953], [-6.462, 1.895, -7.941], [-0.022, 5.564, -7.575], [-3.216, 5.566, -7.575], [-1.62, 2.844, -7.422], [-4.856, 2.934, -7.436], [-3.241, -0.017, -5.597], [-4.858, 2.833, -5.5], [0.001, -0.018, -5.596], [-1.62, 2.81, -5.475], [-4.859, 4.703, -4.884], [0.006, 1.849, -4.907], [-1.62, 4.69, -4.89], [-3.247, 1.848, -4.906], [-4.858, 4.675, -2.929], [0.0, 1.87, -2.929], [-1.619, 4.675, -2.929], [-3.239, 1.87, -2.929], [-3.239, 0.0, -2.296], [-4.858, 2.805, -2.296], [0.0, 0.0, -2.296], [-1.619, 2.805, -2.296], [-3.239, 0.0, -0.316], [-4.858, 2.805, -0.316], [0.0, 0.0, -0.316], [-1.619, 2.805, -0.316], [-4.858, 4.675, 0.316], [0.0, 1.87, 0.316], [-1.619, 4.675, 0.316], [-3.239, 1.87, 0.316], [-4.858, 4.675, 2.296], [0.0, 1.87, 2.296], [-1.619, 4.675, 2.296], [-3.239, 1.87, 2.296], [-3.239, 0.0, 2.929], [-4.858, 2.805, 2.929], [0.0, 0.0, 2.929], [-1.619, 2.805, 2.929], [-3.266, 0.002, 4.901], [-4.855, 2.843, 4.932], [-0.053, -0.036, 4.953], [-1.579, 2.816, 4.918], [-4.908, 4.703, 5.652], [0.041, 1.842, 5.538], [-1.671, 4.666, 5.71], [-3.231, 1.891, 5.494], [-1.575, 1.994, 7.597], [-3.429, 0.262, 7.557], [-3.714, 3.424, 7.784], [-5.588, 1.736, 8.0], [-0.569, 4.653, 9.285], [-5.734, 0.788, 9.854], [-2.126, 0.381, 10.299], [-2.156, 3.182, 10.288], [-3.933, 1.812, 10.677], [-5.855, 3.611, 10.846], [-0.664, 1.819, 11.235], [-2.471, 4.562, 12.024], [-4.059, 0.388, 12.528], [-3.912, 3.026, 12.705], [-0.996, 0.344, 12.922], [-5.696, 4.438, 13.014], [-1.092, 3.088, 13.081], [-2.63, 1.727, 13.952], [-4.258, 4.785, 16.173], [-1.135, 4.788, 16.209], [-2.769, 1.983, 17.678], [-5.981, 1.994, 16.933], [-4.706, 4.79, 19.22], [-1.387, 4.792, 19.175], [-4.247, 1.99, 20.692], [-0.932, 1.986, 20.597], [-2.747, 4.79, 22.066], [-6.014, 4.792, 22.44], [-4.284, 1.992, 23.821], [-1.078, 1.992, 23.785]]}, "structure_relaxed_in_r2scan": {"lattice_angstrom": [[0.0, 5.61, 0.0], [-6.478, 0.0, 0.0], [0.424, -3.107, 41.137]], "species": ["In", "Y", "Y", "Y", "O", "O", "O", "O", "Y", "Y", "Y", "Zn", "Zn", "Zn", "Zn", "O", "O", "O", "O", "Zn", "Zn", "Zn", "Zn", "O", "O", "O", "O", "Zn", "Zn", "Zn", "Zn", "O", "O", "O", "O", "Zn", "Zn", "Zn", "Zn", "O", "O", "O", "O", "Zn", "Zn", "Zn", "Zn", "O", "O", "O", "O", "Zn", "Zn", "Zn", "Zn", "O", "O", "O", "O", "Zn", "Zn", "Zn", "Zn", "Zn", "Zn", "Zn", "Zn", "Y", "O", "O", "O", "Y", "O", "Y", "Y", "O", "O", "O", "Y", "O", "Y", "In", "In", "Y", "Y", "Y", "In", "In", "Y", "Y", "Y", "Y", "In"], "cartesian_positions_angstrom": [[-4.794, 2.283, -15.852], [-1.601, 2.272, -15.689], [-6.403, 5.071, -14.147], [-3.244, 5.074, -14.095], [-1.583, 3.581, -13.708], [-1.582, 0.939, -13.7], [-4.846, 0.731, -12.871], [-4.848, 3.81, -12.779], [-6.444, 2.258, -12.563], [-3.232, 2.261, -12.576], [-4.845, 4.924, -10.665], [-1.619, 0.537, -10.7], [-1.617, 3.727, -10.292], [-3.572, 2.072, -9.862], [-6.144, 2.068, -9.853], [-4.856, 4.724, -8.366], [-1.619, 4.647, -8.275], [-3.248, 1.909, -7.936], [-6.467, 1.908, -7.93], [-0.014, 5.581, -7.586], [-3.223, 5.584, -7.585], [-1.619, 2.859, -7.427], [-4.856, 2.936, -7.439], [-3.239, -0.015, -5.589], [-4.857, 2.836, -5.489], [0.002, -0.016, -5.589], [-1.619, 2.817, -5.47], [-4.858, 4.706, -4.888], [0.006, 1.853, -4.915], [-1.619, 4.696, -4.895], [-3.243, 1.853, -4.914], [-4.858, 4.675, -2.929], [0.0, 1.87, -2.929], [-1.619, 4.675, -2.929], [-3.239, 1.87, -2.929], [-3.239, 0.0, -2.296], [-4.858, 2.805, -2.296], [0.0, 0.0, -2.296], [-1.619, 2.805, -2.296], [-3.239, 0.0, -0.316], [-4.858, 2.805, -0.316], [0.0, 0.0, -0.316], [-1.619, 2.805, -0.316], [-4.858, 4.675, 0.316], [0.0, 1.87, 0.316], [-1.619, 4.675, 0.316], [-3.239, 1.87, 0.316], [-4.858, 4.675, 2.296], [0.0, 1.87, 2.296], [-1.619, 4.675, 2.296], [-3.239, 1.87, 2.296], [-3.239, 0.0, 2.929], [-4.858, 2.805, 2.929], [0.0, 0.0, 2.929], [-1.619, 2.805, 2.929], [-3.224, 0.003, 4.891], [-4.807, 2.856, 4.926], [-0.007, -0.025, 4.91], [-1.518, 2.839, 4.892], [-4.886, 4.728, 5.691], [0.104, 1.84, 5.582], [-1.608, 4.69, 5.701], [-3.167, 1.91, 5.445], [-1.536, 2.039, 7.499], [-3.395, 0.287, 7.516], [-3.799, 3.353, 7.844], [-5.65, 1.739, 8.078], [-0.615, 4.646, 9.309], [-5.78, 0.766, 9.895], [-2.16, 0.391, 10.32], [-2.184, 3.201, 10.319], [-3.984, 1.837, 10.71], [-5.899, 3.616, 10.89], [-0.706, 1.828, 11.257], [-2.496, 4.578, 12.06], [-4.092, 0.396, 12.545], [-3.933, 3.034, 12.734], [-1.019, 0.356, 12.945], [-5.715, 4.451, 13.035], [-1.122, 3.098, 13.116], [-2.646, 1.747, 13.996], [-4.255, 4.73, 16.161], [-1.168, 4.753, 16.25], [-2.782, 1.948, 17.635], [-5.998, 1.969, 16.856], [-4.71, 4.77, 19.187], [-1.366, 4.769, 19.21], [-4.272, 1.968, 20.646], [-0.979, 1.966, 20.652], [-2.764, 4.777, 22.102], [-6.014, 4.777, 22.397], [-4.339, 1.979, 23.759], [-1.121, 1.971, 23.793]]}}], "notes_on_the_results": {"notes": ["in cell 1 one or more of the contact's atoms have at least four O neighbours, as in their oxide, which the mixed layer's thickness can miss; the barrier is that of this reacted interface", "in cell 1 the two interfaces together hold much more O than the semiconductor's formula gives, as the search could add and remove atoms; a real contact with less O to draw on could have another barrier", "at electron barriers under 0.37 eV the Fermi level is inside r²SCAN's own conduction band, whose electrons may hold the barrier up", "in its cell the two crystals have mixed, so the interface isn't abrupt: the barrier there is that of the mixed layer found, and not of the contact's own crystal and face, and the interface energy includes the heat of that reaction, as far as this thin cell and short search let it go", "the search could add or remove atoms at the chemical potentials given, as if from a reservoir, and the interface energy includes what that gained; had the two crystals been their only source, with pure elements left over, the same cells would give −5.19 J/m², or less if those elements reacted in turn"]}, "run_times": ["structure search with the learned potential PET-MAD, 3 runs (67 to 111 atoms): 302 to 530 s each on 16 vCPUs (AMD EPYC, Intel Xeon).", "r²SCAN relaxation in our DFT code (93 atoms): 116 s on 16 vCPUs (AMD EPYC).", "r²SCAN single point in our DFT code (93 atoms): 480 s on 16 vCPUs (Intel Xeon)."]}